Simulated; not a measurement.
{"material": "amorphous B₅₇N₃₁H₁₂ at 2.640 g/cm³", "family": "covalent amorphous films", "design": {"base": "B", "second": "H", "second_percent": 12, "third": "N", "third_percent": 31, "fourth": null, "fourth_percent": 0, "packing": 88}, "nominal_atomic_percent": {"B": 57.0, "H": 12.0, "N": 31.0}, "method": "One cell of this glass, which learned potentials quenched from the melt and DFT then relaxed. One cell's values scatter about the glass's. Springs hindered gas molecules from forming while it was hot, and where there is Si they also hinder any O from bonding to C or H. The density is an input. So fast a quench leaves far more dangling bonds than a real film has, and the composition may really crystallise or unmix. VASP then calculated the cells in r²SCAN+rVV10 at one k-point, without spin. A learned potential proposes how the ions follow a strain or a field, and directions in which it slides are pinned. That can leave one cell's modulus a fifth too high. The moduli are Voigt's averages, an upper bound. Neighbours are counted within 0.4 Å of the sum of their covalent radii but not across four-membered rings, and their means are over the atoms other than hydrogen. The mean bond length averages each kind of bond's median, and leaves out bonds to hydrogen. The formation energy is from the elements' crystals and molecules, with no correction. The electrons' responses are plain r²SCAN's. The spectrum is of independent electrons on a finer mesh, with the empty bands raised by HSE06's shift. The index is at 633 nm, from ε∞ in a finite field, with that spectrum's dispersion.", "check_against_measurements": {"summary": "Against measurements on deposited films, at their measured densities, this method's mean error, and its root-mean-square error in a change, were: Young's modulus 15% high and 31% (9 cases, and 4 with no value); index 31% high and 76% (10 cases, and 7 with no value); dielectric constant κ 4% low and 23% (13 cases, and 1 with no value). Over amorphous materials of all sorts, they were 1% high and 2% for 50 bond lengths, and 1% high and 13% for 53 coordination numbers. The index did no better than predicting no change. No formation energy or thermal conductivity was compared.", "properties": {"Young's modulus": {"bar": "missed, with an error in a change of 31%, against a bar of 22% and 143% for predicting no change", "least_change_taken_as_resolved": "37%"}, "dielectric constant κ": {"bar": "missed, with an error in a change of 23%, against a bar of 15% and 40% for predicting no change", "least_change_taken_as_resolved": "27%"}, "mean bond length": {"bar": "missed, with an error in a change of 2.7% among films, against a bar of 2% and 22% for predicting no change", "least_change_taken_as_resolved": "4%"}, "mean coordination number": {"bar": "missed, with an error in a change of 13% (15% among films), against a bar of 10% and 69% for predicting no change", "least_change_taken_as_resolved": "17%"}}, "failed": {"refractive index": "an error in a change of 76%, against a bar of 3.5% and 18% for predicting no change"}}, "atoms_in_the_cell": {"B": 62, "H": 13, "N": 33}, "density_g_per_cm3": 2.64, "youngs_modulus_gpa": 403.415, "mean_coordination": 4.221, "mean_bond_length_angstrom": 1.624, "formation_energy_ev_per_atom": -0.546, "pressure_gpa": 6.453, "bulk_modulus_gpa": 226.329, "shear_modulus_gpa": 167.68, "failures": [], "structure_from_the_learned_potential": {"cubic_cell_side_angstrom": 8.965, "positions_angstrom": {"B": [[0.109, 8.169, 2.114], [8.899, 3.809, 2.351], [4.998, 8.9, 0.471], [5.641, 0.645, 8.144], [3.909, 7.942, 1.122], [6.705, 7.806, 1.494], [1.977, 5.859, 8.087], [7.7, 0.421, 8.187], [5.261, 6.053, 2.024], [5.18, 2.683, 5.798], [0.456, 6.02, 0.862], [1.432, 8.123, 7.09], [3.658, 6.484, 3.954], [0.851, 8.174, 4.619], [3.939, 8.77, 3.285], [6.742, 2.836, 6.501], [6.372, 8.199, 8.805], [0.486, 3.693, 4.746], [8.036, 1.7, 7.044], [2.136, 8.115, 0.541], [6.602, 2.609, 4.778], [6.162, 0.903, 2.929], [7.699, 5.782, 2.426], [1.725, 1.389, 8.29], [4.63, 6.001, 8.561], [1.611, 3.699, 6.954], [7.803, 3.726, 5.345], [2.662, 8.088, 2.385], [3.908, 1.954, 2.336], [2.393, 3.818, 2.869], [8.065, 8.212, 0.506], [6.809, 0.322, 5.196], [7.106, 5.277, 5.201], [5.547, 5.093, 4.428], [1.193, 5.872, 5.807], [8.342, 3.855, 8.856], [1.727, 3.752, 0.463], [4.775, 0.346, 6.74], [7.983, 6.569, 4.73], [4.496, 4.233, 5.608], [1.081, 5.998, 3.302], [2.856, 5.879, 1.477], [7.549, 7.962, 3.916], [2.108, 1.867, 4.172], [0.598, 1.421, 6.069], [5.416, 8.264, 5.592], [8.616, 1.342, 3.655], [4.091, 3.773, 0.617], [5.554, 1.693, 0.622], [8.118, 0.052, 6.503], [6.832, 4.073, 3.949], [5.848, 6.945, 6.649], [5.222, 3.434, 4.237], [7.13, 7.81, 5.627], [7.013, 4.503, 6.798], [8.13, 2.181, 8.665], [7.897, 1.856, 1.3], [5.652, 5.411, 6.11], [5.331, 4.017, 7.13], [6.615, 1.961, 7.995], [7.157, 6.03, 8.797], [1.399, 1.553, 1.768]], "H": [[3.186, 5.971, 4.914], [4.538, 1.673, 6.039], [3.134, 4.147, 3.702], [1.961, 8.488, 4.307], [8.777, 6.841, 7.944], [3.588, 0.255, 6.698], [4.673, 3.235, 3.232], [3.462, 8.25, 5.139], [3.349, 4.365, 5.668], [2.605, 1.928, 6.52], [3.811, 6.461, 7.787], [2.988, 1.683, 4.924], [5.697, 7.771, 3.245]], "N": [[2.488, 6.576, 2.849], [2.454, 2.152, 2.785], [6.647, 6.274, 1.505], [4.204, 7.937, 4.514], [1.602, 6.665, 6.949], [1.68, 2.195, 0.457], [7.571, 4.775, 8.134], [8.456, 6.817, 8.908], [1.225, 4.428, 5.816], [1.865, 6.505, 0.461], [1.452, 8.823, 1.755], [0.72, 1.983, 4.65], [1.825, 8.882, 8.236], [0.657, 8.827, 6.028], [0.982, 4.319, 3.334], [1.952, 4.416, 8.095], [4.217, 6.418, 1.044], [8.802, 8.727, 3.551], [4.753, 4.465, 8.491], [1.698, 2.135, 6.958], [0.332, 4.38, 0.918], [2.834, 4.332, 1.428], [7.08, 1.354, 4.159], [4.66, 0.994, 3.078], [6.48, 8.317, 2.886], [0.09, 6.513, 2.241], [0.608, 6.614, 4.661], [7.579, 4.366, 2.711], [6.593, 1.558, 1.678], [4.398, 2.486, 1.087], [6.063, 6.862, 8.143], [4.911, 5.888, 3.363], [8.942, 2.063, 2.316]]}}, "structure_relaxed_by_dft": {"cubic_cell_side_angstrom": 8.965, "positions_angstrom": {"B": [[0.107, 8.157, 2.133], [8.902, 3.826, 2.346], [5.081, 8.9, 0.549], [5.607, 0.625, 8.176], [3.902, 7.947, 1.123], [6.728, 7.827, 1.508], [2.043, 5.874, 8.072], [7.646, 0.407, 8.158], [5.285, 6.053, 2.023], [5.132, 2.686, 5.81], [0.464, 6.023, 0.853], [1.472, 8.122, 7.086], [3.641, 6.454, 3.922], [0.843, 8.177, 4.62], [3.877, 8.793, 3.347], [6.729, 2.823, 6.493], [6.415, 8.202, 8.846], [0.488, 3.701, 4.748], [8.022, 1.73, 7.051], [2.081, 8.123, 0.545], [6.568, 2.602, 4.783], [6.146, 0.894, 2.942], [7.714, 5.833, 2.492], [1.787, 1.399, 8.279], [4.656, 6.038, 8.569], [1.668, 3.711, 6.936], [7.803, 3.71, 5.36], [2.625, 8.095, 2.368], [3.908, 1.97, 2.304], [2.4, 3.826, 2.874], [8.08, 8.229, 0.47], [6.777, 0.285, 5.143], [7.114, 5.265, 5.221], [5.55, 5.097, 4.431], [1.227, 5.876, 5.791], [8.352, 3.875, 8.858], [1.735, 3.772, 0.444], [4.751, 0.233, 6.8], [8.006, 6.54, 4.692], [4.486, 4.246, 5.615], [1.095, 5.998, 3.286], [2.861, 5.883, 1.471], [7.538, 7.934, 3.904], [2.107, 1.841, 4.152], [0.621, 1.439, 6.082], [5.396, 8.252, 5.603], [8.613, 1.337, 3.666], [4.083, 3.804, 0.624], [5.601, 1.787, 0.581], [8.121, 8.955, 6.507], [6.842, 4.072, 3.949], [5.825, 6.957, 6.692], [5.205, 3.439, 4.246], [7.131, 7.796, 5.62], [7.003, 4.503, 6.806], [8.08, 2.179, 8.69], [7.874, 1.858, 1.345], [5.662, 5.431, 6.123], [5.321, 4.03, 7.143], [6.551, 1.934, 7.975], [7.159, 6.023, 8.825], [1.381, 1.584, 1.765]], "H": [[3.172, 5.916, 4.874], [4.466, 1.718, 6.007], [3.141, 4.148, 3.716], [1.951, 8.524, 4.292], [8.801, 6.821, 7.933], [3.564, 0.292, 6.708], [4.637, 3.179, 3.254], [3.422, 8.136, 5.16], [3.335, 4.365, 5.691], [2.633, 1.928, 6.459], [3.795, 6.473, 7.806], [2.993, 1.592, 4.885], [5.683, 7.754, 3.224]], "N": [[2.499, 6.583, 2.837], [2.453, 2.177, 2.771], [6.669, 6.291, 1.514], [4.183, 7.911, 4.516], [1.638, 6.676, 6.931], [1.664, 2.202, 0.439], [7.564, 4.77, 8.146], [8.466, 6.818, 8.893], [1.253, 4.432, 5.801], [1.874, 6.512, 0.447], [1.425, 8.825, 1.743], [0.728, 1.975, 4.655], [1.878, 8.884, 8.234], [0.653, 8.829, 6.049], [0.992, 4.325, 3.321], [1.999, 4.427, 8.082], [4.227, 6.457, 1.053], [8.792, 8.717, 3.557], [4.767, 4.5, 8.516], [1.746, 2.14, 6.941], [0.344, 4.384, 0.907], [2.837, 4.344, 1.433], [7.065, 1.352, 4.161], [4.636, 0.948, 3.022], [6.467, 8.315, 2.893], [0.113, 6.523, 2.231], [0.631, 6.619, 4.648], [7.579, 4.385, 2.702], [6.57, 1.56, 1.697], [4.405, 2.509, 1.062], [6.056, 6.867, 8.18], [4.916, 5.886, 3.35], [8.936, 2.073, 2.327]]}}, "run_times": ["melt and quenches on learned NEPs in LAMMPS, and an anneal on PET-MAD-S 1.6, 6 runs (106 to 110 atoms): 7,137 to 7,267 s each on 4 vCPUs (AMD EPYC).", "r²SCAN+rVV10 relaxation in VASP, 6 runs (106 to 110 atoms): 280 to 714 s each on 16 vCPUs (AMD EPYC, Intel Xeon).", "r²SCAN response to a field in VASP, 4 runs (106 to 110 atoms): 530 to 776 s each on 16 vCPUs (AMD EPYC, Intel Xeon).", "r²SCAN+rVV10 force constants in VASP, 3 runs (106 to 110 atoms): 535 to 692 s each on 16 vCPUs (AMD EPYC, Intel Xeon).", "r²SCAN+rVV10 elastic constants in VASP, 5 runs (106 to 110 atoms): 732 to 1,168 s each on 16 vCPUs (AMD EPYC, Intel Xeon).", "HSE06 levels in VASP, 4 runs (106 to 110 atoms): 64 to 113 s each on 16 vCPUs (AMD EPYC, Intel Xeon).", "r²SCAN optical spectrum in VASP, 4 runs (106 to 110 atoms): 244 to 354 s each on 16 vCPUs (AMD EPYC).", "r²SCAN+rVV10 force constants in VASP, with no result: 420 s on 16 vCPUs (AMD EPYC).", "r²SCAN+rVV10 elastic constants in VASP, with no result: 439 s on 16 vCPUs (AMD EPYC)."]}